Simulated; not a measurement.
{"formula": "Ti2Ni2Ga", "space_group": "Immm", "property": "plasma frequency and Fermi velocity", "method": {"name": "r²SCAN", "program": "The DFT code and BoltzTraP2 26.3.1", "known_error": "In our tests on 28 metals, its plasma frequencies missed the measured ones by 13% in the median and were mostly too high, most of all in the magnets Fe and FeSn, at 1.7 and 2.6 times the measured."}, "notes": ["BoltzTraP2 interpolated the bands from 1269 irreducible k-points. The sums over the Fermi surface are at 300 K, without spin–orbit coupling. The plasma frequency is Drude's, unscreened. All electrons are taken to have one mean free path λ, which isn't calculated. Correlations that make electrons heavier are left out."], "structure": {"cell": {"a": 3.964, "b": 4.914, "c": 7.093}, "sites": [["Ti", "4i", 0, 0, 0.2968], ["Ni", "4g", 0, 0.2678, 0], ["Ga", "2b", 0, 0.5, 0.5]], "relaxed_in": "r²SCAN", "starting_structure": "a calculated one from the Alexandria database"}, "values": {"plasma_frequency_eV": 3.73, "rms_fermi_velocity_1e5_m_per_s": 3.0, "resistivity_times_mean_free_path_1e-16_ohm_m2": 11.4, "lowest_plasma_frequency_eV": 2.82, "highest_plasma_frequency_eV": 4.38, "resistivity_times_mean_free_path_along_best_axis_1e-16_ohm_m2": 9.18, "resistivity_times_mean_free_path_along_worst_axis_1e-16_ohm_m2": 17.5}, "ground_state": {"method": "r²SCAN", "program": "dft", "energy_above_hull_meV_per_atom": 75, "magnetic_order": "none"}, "notes_on_the_results": {"notes": ["The plasma frequency is 4.38 eV along a, 3.84 along c and 2.82 along b, with a root mean square of 3.73. On their own k-mesh, these sums have 0.82 states per eV and atom at the Fermi level.", "The resistivity times λ is 9.18 × 10⁻¹⁶ Ω m² along a, 10.4 along c and 17.5 along b, with a harmonic mean of 11.4.", "The remaining notes are on the crystal's structure and ground state.", "The crystal lies 75 meV per atom above another structure of this formula, one built by analogy with a form of Ti₂Ni₂In, in space group P4_2/mnm."]}, "run_times": {"this_property": ["r²SCAN single point with band energies, 4 runs (5 atoms, 600 k-points): from 16 s (bands at 188 k-points) to 33 s (bands at 497 k-points) on 4 vCPUs (Intel Xeon), summing to 87 s.", "r²SCAN single point with band energies (5 atoms, 600 k-points, bands at 1,269 k-points): 10 s on 16 vCPUs (Intel Xeon).", "BoltzTraP2, band interpolation and Boltzmann transport, 3 runs (5 atoms, 6 bands): from 3 s (188 irreducible k-points) to 9 s (1,269 irreducible k-points) on 4 vCPUs (AMD EPYC), summing to 16 s.", "Together these used 9.5 vCPU-minutes."]}}